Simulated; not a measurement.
{"formula": "CuAl5Se8", "space_group": "F-43m", "property": "relaxed structure and formation energy", "method": {"name": "r²SCAN", "program": "dft", "known_error": "On compounds other than oxides and halides in our tests, it missed measured formation enthalpies by 0.06 eV per atom and volumes by 1.6% on average. Its competing phases and elements may have used any of our builds. Put on one zero, their energies agreed within 0.13 meV per atom in nine of ten, but about one magnetic run in fifty ended in another state."}, "notes": ["A learned potential took the relaxation's first steps, and DFT finished it. No distortion of lower symmetry was looked for, except any that an order of spins or orbitals brings, so the crystal may be unstable against one.", "The hull is built from a list of measured and predicted phases of these elements, in the same method. Most of those were relaxed by a learned potential and then loosely by DFT, which in a few left the potential's cell as it was.", "In our tests the cohesive energies of 22 transition metals missed by 0.4 eV per atom on average, and a compound carries its elements' errors in proportion.", "A label such as Al1 counts that element's sites, in the structure's order.", "The formation energy is relative to fcc Cu, fcc Al and trigonal Se.", "The relaxed crystal is itself among the listed phases, one from the Materials Project.", "r²SCAN puts Cu's and Ag's filled d levels too high, so such a compound's gap is typically 0.6 to 1.1 eV too narrow, and can close."], "values": {"formation_energy_eV_per_atom": -0.905, "energy_above_hull_meV_per_atom": 30, "cohesive_energy_eV_per_atom": 3.91, "band_gap_eV": 1.13, "gap_is_direct": false, "least_direct_gap_eV": 1.2, "density_g_per_cm3": 4.7, "volume_Å3_per_atom": 20.93, "magnetic_order": "none", "dimensions_of_bonding": 3, "is_polar": false, "nearest_neighbours_Å": {"Cu–Se": 2.4, "Al–Se": 2.44}, "neighbours": {"Cu": "4 Se at 2.40 Å [CuSe₄ tetrahedron]", "Al1": "4 Se at 2.44 Å [AlSe₄ tetrahedron]", "Al2": "6 Se (3 at 2.50 and 3 at 2.63 Å) [AlSe₆ octahedron, angles 83 to 93°]", "Se1": "4 Al (1 at 2.44 and 3 at 2.63 Å)", "Se2": "1 Cu at 2.40 Å and 3 Al at 2.50 Å"}, "shortest_distances_of_other_pairs_Å": {"Al–Al": 3.52}, "lowest_mixture_of_other_formulas": [{"formula": "Al2Se3", "space_group": "Cc", "share_of_atoms": 0.714, "formation_energy_eV_per_atom": -1.006, "structure_is_from": "the Materials Project"}, {"formula": "CuAlSe2", "space_group": "I-42d", "share_of_atoms": 0.286, "formation_energy_eV_per_atom": -0.753, "structure_is_from": "the Materials Project"}], "energy_above_that_mixture_meV_per_atom": 29}, "structure": {"cell": {"a": 10.544}, "sites": [["Cu", "4a", 0, 0, 0], ["Al", "4c", 0.25, 0.25, 0.25], ["Al", "16e", 0.632, 0.632, 0.632], ["Se", "16e", 0.3834, 0.3834, 0.3834], ["Se", "16e", 0.8688, 0.8688, 0.8688]], "relaxed_in": "r²SCAN", "before_relaxation": {"source": "a calculated one from the Materials Project", "space_group": "F-43m", "cell": {"a": 10.54}, "sites": [["Cu", "4a", 0, 0, 0], ["Al", "4c", 0.25, 0.25, 0.25], ["Al", "16e", 0.6321, 0.6321, 0.6321], ["Se", "16e", 0.3837, 0.3837, 0.3837], ["Se", "16e", 0.8689, 0.8689, 0.8689]]}}, "notes_on_the_results": {"notes": ["Through its 4 Se, Cu shares corners with 12 Al. Through its 4 Se, Al1 shares corners with 12 Al (Al–Se–Al 120°). Through its 6 Se, Al2 shares edges with 6 Al, and corners with 3 Cu and 3 Al (Al–Se–Al 120°).", "The crystal lies 30 meV per atom above another structure of this formula, one built by analogy with a form of CuIn₅Te₈, in space group C2. That structure has a formation energy of −0.935 eV per atom and 23.9 Å³ per atom, and is listed with 14 atoms in its primitive cell. On its own mesh of k-points, that structure's gap is 1.6 eV in r²SCAN.", "No moments survive from a start with parallel spins.", "The band gap is indirect, from a point near k = (0.33, 0.33, 0) to Γ. At their nearest, the two edges' k-points lie 0.28 Å⁻¹ apart. The least direct gap lies at Γ. Here k is in the reciprocal axes of the conventional cell."]}, "run_times": {"relaxation_and_ground_state": ["The learned potential PET-MAD, first guess at the structure, which DFT may not use (14 atoms): 13 s on 4 vCPUs (AMD EPYC).", "r²SCAN single point, 2 runs (14 atoms): 10 s (3×3×3 k-mesh, spin-polarised) and 12 s (5×5×5 k-mesh) on 4 vCPUs (AMD EPYC).", "r²SCAN relaxation (14 atoms, 3×3×3 k-mesh, 5 steps): 16 s on 4 vCPUs (AMD EPYC).", "r²SCAN single point with band energies, 2 runs (14 atoms, 3×3×3 k-mesh): 9 s (bands at 9 k-points) and 12 s (bands at 21 k-points) on 4 vCPUs (AMD EPYC).", "Together these used 4.8 vCPU-minutes."]}}